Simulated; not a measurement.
{"formula": "SrCa2LaAg4", "space_group": "R-3m", "property": "electric field gradients and quadrupole couplings", "method": {"name": "r²SCAN", "program": "dft", "known_error": "In our tests on 74 crystals, 83 quadrupole couplings of various elements lay typically 10% from the measured ones, and within 25% four times in five, though small ones can be far off."}, "notes": ["The gradients are for atoms at rest. Vzz is the tensor's principal value of largest size. A coupling is the size of eQVzz/h, for the isotope's tabulated quadrupole moment Q (Stone, IAEA, INDC(NDS)-0833, 2021). A site's number counts its element's sites in the structure's order."], "caution": "Some of these results are doubtful; see the notes after them.", "values": {"sites": {"Sr": {"Vzz_1e21_V_per_m2": -0.17, "asymmetry": 0.0, "isotope": "87Sr", "quadrupole_coupling_size_MHz": 1.28, "highest_NQR_line_MHz": 0.213}, "Ca": {"Vzz_1e21_V_per_m2": 0.03}, "La": {"Vzz_1e21_V_per_m2": 1.31, "asymmetry": 0.0, "Vzz_axis": "along c (towards a neighbouring Ag)", "isotope": "139La", "quadrupole_coupling_size_MHz": 6.53, "highest_NQR_line_MHz": 1.4}, "Ag1": {"Vzz_1e21_V_per_m2": 0.07, "asymmetry": 0.0}, "Ag2": {"Vzz_1e21_V_per_m2": null}}}, "structure": {"cell": {"a": 5.326, "c": 26.234}, "sites": [["Sr", "3a", 0, 0, 0], ["Ca", "6c", 0, 0, 0.2502], ["La", "3b", 0, 0, 0.5], ["Ag", "6c", 0, 0, 0.128], ["Ag", "6c", 0, 0, 0.3783]], "relaxed_in": "r²SCAN", "starting_structure": "a calculated one from the Alexandria database"}, "ground_state": {"method": "r²SCAN", "program": "dft", "energy_above_hull_meV_per_atom": 28, "magnetic_order": "none"}, "notes_on_the_results": {"notes": ["In 10²¹ V/m², Vzz comes out as −0.29 (asymmetry 0.00) at Ag2. That isn't given as a value, since it changes much with the k-points.", "At Sr, Ca and Ag1, a coarser mesh of k-points may change the gradient by up to a quarter, or by 0.04 × 10²¹ V/m² where it is small.", "At Ca the asymmetry comes out as 0.00, and 43Ca's coupling and highest NQR line as 0.03 and 0.006 MHz. Only Vzz is given as a value, and it shows only that the gradient is near zero, since in a metal so small a one may be mostly the k-mesh's noise."]}, "run_times": {"this_property": ["r²SCAN single point with electric field gradients (8 atoms, 2,048 k-points): 18 s on 16 vCPUs (AMD EPYC).", "r²SCAN single point with electric field gradients (8 atoms, 864 k-points): 28 s on 4 vCPUs (AMD EPYC).", "Together these used 6.7 vCPU-minutes."]}}